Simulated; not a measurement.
{"formula": "BaHAsO4·H2O", "space_group": "Pbca", "property": "orbital make-up of the electronic states", "method": {"name": "r²SCAN, with Löwdin's projections of the states", "program": "our DFT code", "known_error": "In our tests on 61 crystals, our DFT code and VASP agreed within 0.05 eV on a centre and 1 point on a share nine times in ten, but another choice of orbitals often changes a share by 10 to 60% of itself, and typically moves a centre by 0.1 eV, or by 0.3 for an early metal's d and 0.7 for a metal's p."}, "notes": ["Our DFT code projects the states on free atoms' orbitals, made orthogonal by Löwdin's method, and our own script averages over energy, so counts and shares are approximate.", "A shell's centre is the mean energy of the middle 80% of its filled states, over all its element's atoms, and its marks are the means around their 10% and 90% points. Its count includes its share of the bonds, so a formally empty shell has one too.", "What a shell has below the lowest energy that is counted, as in the 2s bands of N, O and F, is left out, so its count can be short.", "Energies are from the valence-band top, and states are counted down to −12 eV, or −17 for Ba 5p and As 4s. A shell may have gaps between its marks, so its centre is a mean and needn't be a level. Weight in a distant band can pull a mark far out, and the centre too.", "The shares of the highest filled and the lowest empty state are means over any states that are degenerate with them. Those within 0.3 eV can differ, since a flatter band nearby can outweigh that state.", "The empty d shell of Ba is projected on for the shares, and not for the counts.", "The d shell of Ba is wide enough to take in part of the neighbours' states, so its weight in the filled states can be too high.", "These states are calculated without spin–orbit coupling, which would split Ba 5p.", "The remaining notes are on the crystal's structure and ground state.", "The gap in r²SCAN is typically 20 to 30% too narrow, by our tests."], "caution": "Some of these results are doubtful; see the notes after them.", "values": {"filled_shells": {"Ba 5p": {"electrons_per_atom": 5.9, "centre_eV": -9.71, "lower_mark_eV": -9.9, "upper_mark_eV": -8.5}, "H 1s": {"electrons_per_atom": 0.4, "centre_eV": -6.28, "lower_mark_eV": -7.9, "upper_mark_eV": -3.3}, "As 4s": {"electrons_per_atom": 0.5, "centre_eV": -7.78, "lower_mark_eV": -9.0, "upper_mark_eV": -5.6}, "As 4p": {"electrons_per_atom": 1.2, "centre_eV": -3.95, "lower_mark_eV": -6.3, "upper_mark_eV": -2.4}, "O 2p": {"electrons_per_atom": 5.1, "centre_eV": -2.1, "lower_mark_eV": -6.3, "upper_mark_eV": -0.3}}, "shares_within_0.3_eV_of_the_valence_band_top_percent": {"O 2p": 97, "Ba 5d": 1, "the rest": 2}, "shares_within_0.3_eV_of_the_conduction_band_bottom_percent": {"O 2p": 16, "As 4s": 14, "H 1s": 7, "Ba 5d": 2, "the rest": 61}, "shares_of_the_highest_filled_state_percent": {"O 2p": 97, "Ba 5d": 1, "the rest": 2}, "shares_of_the_lowest_empty_state_percent": {"O 2p": 14, "As 4s": 13, "H 1s": 6, "Ba 5d": 2, "the rest": 65}}, "structure": {"cell": {"a": 7.812, "b": 8.729, "c": 14.625}, "sites": [["Ba", "8c", 0.1382, 0.1847, 0.0826], ["H", "8c", 0.0472, 0.6745, 0.6329], ["H", "8c", 0.0951, 0.5992, 0.7277], ["H", "8c", 0.2254, 0.7452, 0.8081], ["As", "8c", 0.1512, 0.0602, 0.3866], ["O", "8c", 0.009, 0.6616, 0.0666], ["O", "8c", 0.0911, 0.6107, 0.8452], ["O", "8c", 0.1197, 0.5964, 0.6617], ["O", "8c", 0.1831, 0.5566, 0.4588], ["O", "8c", 0.2133, 0.161, 0.2872]], "relaxed_in": "r²SCAN", "starting_structure": "a calculated one from the Materials Project"}, "ground_state": {"method": "r²SCAN", "program": "our DFT code", "energy_above_hull_meV_per_atom": 0, "magnetic_order": "none"}, "notes_on_the_results": {"notes": ["The highest energy at which Ba 5p holds most of the states is −9.55 eV, and the next band begins 1.05 eV above that.", "The rest of the states lies in shells that aren't named, such as most elements' outer s, or in no orbital, as between the atoms. At the conduction-band bottom it is so large that the named shells are a poor description. Most metals' empty p shells aren't projected on, so their neighbours' counts and shares take in part of that weight."]}, "run_times": {"this_property": ["Our DFT code, r²SCAN single point with density of states, 2 runs (80 atoms, 36 k-points, 196-point k-mesh for the density of states): 3.7 to 4.0 min each on 16 vCPUs (AMD EPYC).", "Of these, the runs added for the analysis of the shells (methods run: r²SCAN) used 59 vCPU-minutes.", "Of these, the runs added for the analysis of the band edges (methods run: r²SCAN) used 64 vCPU-minutes.", "A calculation may also rest on runs that weren't added for it."]}}